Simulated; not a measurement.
{"formula": "AuRhF5", "space_group": "C2/c", "property": "band gap", "method": {"name": "HSE06, without phonons or spin–orbit coupling", "program": "dft", "known_error": "We have no test on such magnets, and in our tests on 44 magnetic insulators of 3d metals HSE06 missed the measured gap by 0.7 eV on average."}, "notes": ["The least direct gap is taken within one spin.", "Spin–orbit coupling, which is left out, may change this gap.", "Coordinates of k are in the reciprocal axes of the conventional cell.", "The remaining notes are on the crystal's structure and ground state.", "r²SCAN can choose the wrong magnetic order, or give one to a crystal that really has none."], "values": {"band_gap_eV": 1.99, "gap_type": "indirect", "valence_top_at": "zone-boundary point k = (0, 1, 0)", "conduction_bottom_at": "Γ", "least_direct_gap_eV": 2.15, "least_direct_gap_at": "Γ", "band_gap_with_spin_orbit_eV": null, "sizes_of_the_largest_moments_within_atomic_spheres_μB": {"Au": 0.6}}, "structure": {"cell": {"a": 6.219, "b": 9.477, "c": 7.318, "beta": 102.2}, "sites": [["Au", "4e", 0, 0.3619, 0.25], ["Rh", "4a", 0, 0, 0], ["F", "4e", 0, 0.9194, 0.25], ["F", "8f", 0.0684, 0.1958, 0.4469], ["F", "8f", 0.1781, 0.4729, 0.9227]], "relaxed_in": "r²SCAN", "starting_structure": "a calculated one from the Alexandria database"}, "ground_state": {"method": "r²SCAN", "program": "dft", "energy_above_hull_meV_per_atom": 99, "band_gap_eV": 0.58, "band_gap_with_spin_orbit_eV": 0.57, "magnetic_order": "ferromagnetic"}, "notes_on_the_results": {"notes": ["Both edges belong to the minority spin.", "HSE06 with spin–orbit coupling isn't set up here for magnets. The change that the coupling makes in r²SCAN would leave a gap of 1.98 eV, but what it does to this partly filled shell there needn't hold in HSE06."]}, "run_times": {"this_property": ["HSE06 single point with band energies (14 atoms, 30 k-points, bands at 8 k-points, spin-polarised): 58 s on 16 vCPUs (AMD EPYC)."]}}